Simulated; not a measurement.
{"what": "The passage of one In atom through hexagonal bilayer SiO₂ with no defect.", "series": ["Metals through hexagonal bilayer SiO₂ with no defect (the metal changes)", "In through openings in hexagonal bilayer SiO₂ (the opening changes)", "In through sheets with no defect (the sheet changes)"], "method": "Plane-wave PAW DFT in our DFT code, with a smooth cutoff about 540 eV, Gaussian smearing of 0.01 eV, a dipole correction and a search for lower electronic states at each minimum and top. Structures, and every value that names no other method, are from r²SCAN+rVV10 on Γ alone, at its own lattice constant. The values of HSE06+rVV10, rev-vdW-DF2, RPBE are single points at those structures, and not their own minima or saddles. HSE06's rVV10 has our DFT code's own fitted damping. RPBE has no dispersion. The periodic cell is neutral, with one guest, and the sheet free-standing, with no substrate, metal film or field. Energies are static, with no zero-point or thermal terms, and with collinear spin and no spin–orbit coupling.", "search": "The learned potential PET-MAD-S 1.6 proposed the structures: it dropped the atom on up to ten spots of each face (or of one, where they're alike) and put it at 16 random places in the sheet, all within 3.2 Å of the cell's middle, and relaxed 2 ways through, of which 1 had its minima relaxed in DFT. The minima and tops given here were then relaxed in r²SCAN+rVV10, with every atom free and the cell fixed, the tops by a climbing elastic band. The atom was also dropped on any of the usual sites that those lacked in r²SCAN+rVV10 itself. The path is the lowest over all those hops, which may be joined through copies by symmetry. Hops that looked far lower than the highest weren't climbed. No path was tried on which the atom stays behind in place of one of the sheet's, so a lower route may exist.", "lab_check": "The barriers are unchecked, as we found no measured one for a metal's passage through a known opening. Against related measurements, mostly on supported sheets or bulk crystals, r²SCAN+rVV10 missed two of our marks. Taking a top under the free atom's energy plus 0.3 eV as passable, it gave 4 of 5 reported outcomes (3 of them inferred with DFT's help), but not the only one that was blocked, Au at bilayer silica. For K on graphene it gave a binding 46% (0.46 eV) stronger, and a height just over 7% lower, than those on graphite, against marks of 25% and 7%. It met our marks on 6 bond lengths in graphene's holes (1.2% off on average; 4 are EXAFS fits of N-doped carbon powders) and on adatoms' sites and magnetism (5 of 6 right, but not Co's site).", "known_errors": "The search can miss a lower path or minimum. A second one, with other random starts and twice the effort, moved 5 of 58 random cases' barriers by over 0.1 eV: one down by 0.4 eV (53%), and four up by 8 to 14%. Another learned potential led DFT to a barrier over 0.1 eV lower in 2 of 27 (by 4 to 5%), and to such a deeper minimum in 1 of 28 (by 7% of its binding). Cells about twice as large moved 10 barriers by 0.05 eV on average (1.5% of their mean, but 45% of the smallest), and their binding energies by up to 7%, though the cases that depend most on the k-mesh weren't among them. In 4 cases VASP, on the same structures, differed by up to 0.02 eV in the barrier (at most 8%) and up to 0.13 eV in the binding energy (29% of that one).", "definitions": "A minimum counts if the guest has pulled none of the sheet's atoms from its place, or else only where no other was found. A landing is the lowest such one that an atom dropped from that side relaxed into, which can lie within the sheet, or at which the proposed paths stopped at over 2.6 Å from the middle on that side, if the way from there has the same top. A barrier is the path's top over that landing, so it leaves out the energy to get away again afterwards. The binding energy is the free atom's and the empty sheet's, less that of the deepest minimum that counts, which needn't lie on the path. A height is over the sheet's middle plane, as that lies about the atom. The solid metal is tetragonal In.", "empty_sheet": {"cell": "Si28O56", "unstrained_lattice_constant_A": 5.262, "faces_are_alike": true, "widest_straight_channel_radius_to_the_nuclei_A": 2.62, "cell_moment_muB": {"r²SCAN+rVV10": 0.0, "HSE06+rVV10": 0.0, "rev-vdW-DF2": 0.0, "RPBE": 0.0}, "highest_filled_and_lowest_empty_level_from_the_upper_vacuum_eV": {"r²SCAN+rVV10": [-8.43, -2.34], "HSE06+rVV10": [-9.31, -2.25]}}, "free_atom_moment_muB": {"r²SCAN+rVV10": 1.0, "HSE06+rVV10": 1.0, "rev-vdW-DF2": 1.0, "RPBE": 1.0}, "energies": {"barrier_from_above_eV": {"r²SCAN+rVV10": 1.29, "HSE06+rVV10": 1.38, "rev-vdW-DF2": 1.52, "RPBE": 2.26}, "binding_energy_eV": {"r²SCAN+rVV10": 0.23, "HSE06+rVV10": 0.21, "rev-vdW-DF2": 0.21, "RPBE": -0.16}, "top_over_the_free_atom_eV": {"r²SCAN+rVV10": 1.06, "HSE06+rVV10": 1.17, "rev-vdW-DF2": 1.3, "RPBE": 2.41}, "deepest_minimum_over_the_solid_metal_eV": {"r²SCAN+rVV10": 2.41}, "top_over_the_solid_metal_eV": {"r²SCAN+rVV10": 3.7}}, "agreement": {"barrier_from_above": "The 4 functionals span 0.97 eV (75% of r²SCAN+rVV10's value), and agree on the sign.", "binding_energy": "The 4 functionals span 0.39 eV (170% of r²SCAN+rVV10's value), and differ in sign.", "top_over_the_free_atom": "The 4 functionals span 1.35 eV (127% of r²SCAN+rVV10's value), and agree on the sign."}, "rates": {"about": "log₁₀ of the passages a second of an atom at the upper landing, by Arrhenius's law with an assumed, and not calculated, attempt frequency of 10¹³ per second. It leaves out getting away on the far side, and the atom's leaving by easier ways.", "at_100_C": {"r²SCAN+rVV10": -4.4, "HSE06+rVV10": -5.6, "rev-vdW-DF2": -7.5, "RPBE": -17.5, "spread_in_decades": 13.1}, "at_400_C": {"r²SCAN+rVV10": 3.3, "HSE06+rVV10": 2.7, "rev-vdW-DF2": 1.6, "RPBE": -3.9, "spread_in_decades": 7.3}}, "landing_from_above": {"height_A": 4.7, "nearest_neighbours_A": {"O": [3.17, 3.17], "Si": [3.76]}, "guest_hirshfeld_moment_muB": 0.83, "guest_bader_charge_e": 0.09, "largest_move_of_a_sheet_atom_A": 0.04, "cell_moment_muB": {"r²SCAN+rVV10": 1.0, "HSE06+rVV10": 1.0, "rev-vdW-DF2": 1.0, "RPBE": 1.0}, "highest_filled_and_lowest_empty_level_from_the_upper_vacuum_eV": {"r²SCAN+rVV10": [-2.99, -2.49], "HSE06+rVV10": [-3.13, -2.38]}}, "top_of_the_path": {"height_A": 1.43, "nearest_neighbours_A": {"O": [2.78, 2.78, 2.78, 2.78, 2.78, 2.78], "Si": [3.1, 3.1, 3.1, 3.1, 3.1, 3.1]}, "guest_hirshfeld_moment_muB": 0.61, "guest_bader_charge_e": 0.15, "largest_move_of_a_sheet_atom_A": 0.1, "cell_moment_muB": {"r²SCAN+rVV10": 1.0, "HSE06+rVV10": 1.0, "rev-vdW-DF2": 1.0, "RPBE": 1.0}, "highest_filled_and_lowest_empty_level_from_the_upper_vacuum_eV": {"r²SCAN+rVV10": [-2.97, -2.22], "HSE06+rVV10": [-3.21, -2.13]}, "energy_of_bending_the_sheet_alone_eV": 0.23}, "path": {"about": "From above to below, in r²SCAN+rVV10. Energies count from the landing from above, and the images' include the smearing's entropy.", "steps": [{"minimum_eV": 0.0, "height_A": 4.7, "nearest_neighbours_A": {"O": [3.17, 3.17], "Si": [3.76]}}, {"hop": "climbed", "top_eV": 0.06, "images_height_A": [4.7, 4.47, 4.2, 3.78, 3.73], "images_eV": [0.0, 0.01, 0.04, 0.06, 0.06], "images_cell_moment_muB": [1.0, 1.0, 1.0, 1.0, 1.0]}, {"minimum_eV": 0.06, "height_A": 3.73, "nearest_neighbours_A": {"O": [3.08, 3.08, 3.09, 3.09, 3.09, 3.09], "Si": [3.71, 3.71, 3.71, 3.71, 3.71, 3.71]}}, {"hop": "climbed", "top_eV": 1.29, "images_height_A": [3.73, 3.11, 2.27, 2.02, 1.43, 0.41, 0.0], "images_eV": [0.06, 0.22, 0.9, 1.08, 1.29, 0.64, 0.43], "images_cell_moment_muB": [1.0, 1.0, 1.0, 1.0, 1.0, 1.0, 1.0]}, {"minimum_eV": 0.43, "height_A": 0.0, "nearest_neighbours_A": {"O": [3.01, 3.02, 3.02, 3.02, 3.02, 3.02], "Si": [3.44, 3.44, 3.44, 3.44, 3.44, 3.44]}}, {"hop": "a copy of another by symmetry", "top_eV": 1.29, "images_height_A": [-0.0, -0.41, -1.43, -2.02, -2.27, -3.11, -3.73], "images_eV": [0.43, 0.64, 1.29, 1.08, 0.9, 0.22, 0.06], "images_cell_moment_muB": [1.0, 1.0, 1.0, 1.0, 1.0, 1.0, 1.0]}, {"minimum_eV": 0.06, "height_A": -3.73, "nearest_neighbours_A": {"O": [3.08, 3.08, 3.09, 3.09, 3.09, 3.09], "Si": [3.71, 3.71, 3.71, 3.71, 3.71, 3.71]}}, {"hop": "a copy of another by symmetry", "top_eV": 0.06, "images_height_A": [-3.73, -3.78, -4.2, -4.47, -4.7], "images_eV": [0.06, 0.06, 0.04, 0.01, 0.0], "images_cell_moment_muB": [1.0, 1.0, 1.0, 1.0, 1.0]}, {"minimum_eV": 0.0, "height_A": -4.7, "nearest_neighbours_A": {"O": [3.17, 3.17], "Si": [3.76]}}]}, "structures": {"about": "Cartesian positions in Å, from r²SCAN+rVV10, of the guest and of 24 of the sheet's atoms about its way.", "cell": [[13.155, 4.557, 0.0], [-10.524, 9.114, 0.0], [0.0, 0.0, 18.0]], "empty": ["Si 0.00 3.04 1.61", "O 0.00 3.04 0.00", "Si 0.00 3.04 -1.61", "Si 2.63 1.52 1.61", "O 2.63 1.52 0.00", "Si 2.63 1.52 -1.61", "O 1.32 2.29 2.15", "O 1.31 2.26 -2.15", "O 2.62 0.00 2.15", "O 2.65 0.00 -2.15", "O -1.31 2.27 2.15", "O -1.32 2.29 -2.15", "Si -2.63 -1.52 1.61", "O -2.63 -1.52 0.00", "Si -2.63 -1.52 -1.61", "Si 0.00 -3.04 1.61", "O 0.00 -3.04 0.00", "Si 0.00 -3.04 -1.61", "O -1.31 -2.27 2.15", "O -1.32 -2.29 -2.15", "O -2.64 0.00 2.15", "O -2.62 0.00 -2.15", "O 1.32 -2.29 2.15", "O 1.31 -2.26 -2.15"], "landing_from_above": ["In -0.78 -0.45 4.70", "Si 0.00 3.04 1.62", "O -0.01 3.04 0.00", "Si 0.00 3.04 -1.61", "Si 2.63 1.52 1.62", "O 2.64 1.52 0.01", "Si 2.63 1.52 -1.60", "O 1.32 2.28 2.14", "O 1.31 2.27 -2.14", "O 2.66 0.00 2.14", "O 2.63 0.00 -2.14", "O -1.33 2.30 2.15", "O -1.32 2.28 -2.15", "Si -2.63 -1.52 1.60", "O -2.62 -1.51 0.00", "Si -2.63 -1.52 -1.62", "Si 0.01 -3.04 1.60", "O -0.01 -3.03 0.00", "Si 0.00 -3.04 -1.62", "O -1.31 -2.27 2.15", "O -1.32 -2.28 -2.16", "O -2.60 0.00 2.15", "O -2.63 0.00 -2.16", "O 1.32 -2.28 2.15", "O 1.31 -2.28 -2.15"], "top_of_the_path": ["In 0.00 0.00 1.42", "Si -0.01 3.09 1.60", "O -0.01 3.13 0.00", "Si -0.01 3.05 -1.61", "Si 2.67 1.56 1.60", "O 2.71 1.57 0.00", "Si 2.63 1.53 -1.61", "O 1.33 2.34 2.11", "O 1.32 2.29 -2.13", "O 2.69 0.01 2.11", "O 2.64 0.01 -2.13", "O -1.36 2.32 2.11", "O -1.33 2.29 -2.13", "Si -2.67 -1.56 1.60", "O -2.71 -1.57 0.00", "Si -2.64 -1.53 -1.61", "Si 0.01 -3.09 1.60", "O 0.01 -3.13 0.00", "Si 0.01 -3.05 -1.61", "O -1.33 -2.34 2.11", "O -1.32 -2.29 -2.13", "O -2.69 -0.01 2.11", "O -2.65 -0.01 -2.13", "O 1.36 -2.32 2.11", "O 1.33 -2.29 -2.13"]}, "run_times": ["relaxation with r²SCAN+rVV10 in our DFT code (12 atoms): 12 s on 8 vCPUs (AMD EPYC).", "starting structures, relaxed by the learned potential PET-MAD-S 1.6 (84 atoms): 62 s on 4 vCPUs (AMD EPYC).", "r²SCAN+rVV10 relaxations in our DFT code, with searches for lower electronic states, 6 runs (84 to 85 atoms): 29 to 317 s each on 16 vCPUs (AMD EPYC).", "a search for resting places and paths, by the learned potential PET-MAD-S 1.6 (85 atoms): 237 s on 8 vCPUs (AMD EPYC).", "r²SCAN+rVV10 climbing elastic band in our DFT code, with a search for lower electronic states at its top, 2 runs (85 atoms): 407 to 438 s each on 16 vCPUs (AMD EPYC).", "single points in our DFT code, with searches for lower electronic states, by r²SCAN+rVV10, rev-vdW-DF2, RPBE, 4 runs (1 to 85 atoms): 60 to 516 s each on 16 vCPUs (AMD EPYC).", "HSE06+rVV10 single point in our DFT code, started from r²SCAN+rVV10's, with searches for lower electronic states, 4 runs (1 to 85 atoms): 18 to 26 s each on one H200.", "single points in our DFT code, with searches for lower electronic states, by r²SCAN+rVV10 (84 atoms): 53 s on 16 vCPUs (AMD EPYC).", "r²SCAN+rVV10 relaxation of the solid metal in our DFT code (1 atoms): 36 s on 8 vCPUs (Intel Xeon)."]}